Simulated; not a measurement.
{"formula": "BaLaF5", "space_group": "P4/mmm", "property": "large polarons", "method": {"name": "r²SCAN, by Fröhlich's model and Feynman's solution of it, from the band masses, the Born charges and the vibrations at Γ", "program": "dft", "known_error": "In our tests on six simple semiconductors and halides, the electrons' coupling lay within 20% of the value that follows from measurements in five (listed by Devreese, arXiv:cond-mat/0004497) and was half of it in CuCl (whose measured phonon we took from memory), and holes, edges of d or f bands and compounds of Pb, Bi or Po weren't tested."}, "notes": ["Masses are in electron masses, at the polar phonons' energy from each band edge, and α is the Fröhlich coupling. The model leaves out short-range forces, which can trap a carrier whatever its α.", "Here k is in the reciprocal vectors of the cell that is given.", "The remaining notes are on the crystal's structure and ground state.", "The gap of a halide in r²SCAN is typically 25 to 35% too narrow, by our tests."], "structure": {"cell": {"a": 4.077, "c": 6.548}, "sites": [["Ba", "1a", 0, 0, 0], ["La", "1d", 0.5, 0.5, 0.5], ["F", "1c", 0.5, 0.5, 0], ["F", "4i", 0, 0.5, 0.3]], "relaxed_in": "r²SCAN", "starting_structure": "a calculated one from the Alexandria database"}, "values": {"electron_frohlich_coupling": 22.2, "electron_polaron_binding_meV": null, "electron_polaron_mass_m_e": null, "hole_frohlich_coupling": 13.2, "hole_polaron_binding_meV": null, "hole_polaron_mass_m_e": null, "mean_longitudinal_polar_phonon_meV": 42}, "ground_state": {"method": "r²SCAN", "program": "dft", "energy_above_hull_meV_per_atom": 29, "magnetic_order": "none"}, "notes_on_the_results": {"notes": ["ε∞ is 2.59 and ε₀ is 16.5, and 1/ε∞ − 1/ε₀, as a mean over directions, is 0.325. The longitudinal polar modes that screen most lie between 31 and 53 meV.", "Electrons, at X: the conductivity mass is 13, and α uses ⟨√m⟩² = 14. Summed over the polar modes, α is 22.16, and with a mean phonon of 42 meV the length √(ħ/2mω) is 2.6 Å. The polaron is bound by 2320 meV, and its mass is 96000. With the band's anisotropy, the coupling adds to the polaron's mass, to first order, as α = 29.67 would in a round band. By direction and band, the masses run from about 5.4 to 140 or more, so one mass stands for them only roughly. The polaron's binding and mass count as no value, since so strongly coupled a carrier may well trap itself and hop, which a large polaron's model doesn't describe. Many carriers would lie further from the edge than the band was followed, so the conductivity mass and the polaron's mass are rough. Another valley at Z, 0.12 eV further from the gap, is left out.", "Holes, at Γ: the conductivity mass is 5.7, and α uses ⟨√m⟩² = 4.9. Summed over the polar modes, α is 13.19, and with a mean phonon of 42 meV the length √(ħ/2mω) is 4.3 Å. The polaron is bound by 901 meV, and its mass is 3200. With the band's anisotropy, the coupling adds to the polaron's mass, to first order, as α = 16.19 would in a round band. By direction and band, the masses run from about 1.6 to 8.6 or more, so one mass stands for them only roughly. The polaron's binding and mass count as no value, since so strongly coupled a carrier may well trap itself and hop, which a large polaron's model doesn't describe. Another valley at a point near k = (0.3, 0.3, 0.5), 0.05 eV further from the gap, is left out.", "Each band within 0.12 eV of an edge is calculated out to 0.4 Å⁻¹ from it, and interpolated smoothly between the calculated directions. The conductivity mass is from the carriers' mean squared speed in those bands, by Boltzmann's weights. Their kT is set to two fifths of the phonons' energy, so that a parabolic band's current would be carried at that energy.", "For the coupling and the range of masses, a band is taken as a parabola in each direction, which understates α and the polaron's mass where it flattens further out. Where it doesn't reach the phonons' energy, the parabola is fitted where it comes nearest to that, and is rough. In the coupling, a split-off band counts by its Boltzmann factor at 300 K, or is left out if it's over 0.04 eV away and flat in some direction. A polaron's mass is the conductivity mass times the factor that Feynman's whole solution gives for the ellipsoid that best fits its band."]}, "run_times": {"this_property": ["r²SCAN DFPT Γ-point phonons, permittivity and Born charges with their ground state (7 atoms, 96 k-points, further k-points of its own for the field's response): 35 s on 4 vCPUs (AMD EPYC).", "r²SCAN single point with band energies, 8 runs (7 atoms, 96 k-points): from 7 s (bands at 9 k-points) to 9 s (bands at 24 k-points) on 4 vCPUs, summing to 64 s.", "r²SCAN single point with band energies, 3 runs (7 atoms, 96 k-points): from 4 s (bands at 4 k-points) to 9 s (bands at 6 k-points) on 4 vCPUs (Intel Xeon), summing to 19 s.", "Together these used 7.9 vCPU-minutes."]}}